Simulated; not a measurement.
{"material": "amorphous Si₇₀Sr₃₀ oxynitride with 67% N", "nominal_atomic_percent": {"N": 37.53, "O": 18.48, "Si": 30.79, "Sr": 13.2}, "how_its_cells_were_made": "The learned potential PET-MAD-S 1.6 cooled 6 melts of about 100 atoms (starting temperature 3800 to 4300 K) at 84 to 95 K/ps, with its pressure corrected to DFT's, to 45% of their starting temperature, and then to 300 K in a few ps. VASP, in r²SCAN+rVV10 without spin, then relaxed each glass's atoms and volume at 0 K. Springs kept the hot anions from pairing. So fast a quench leaves more disorder than a real glass has, and the composition may really crystallise or unmix.", "cell": "Number 6 of 6. One cell's values scatter about the glass's.", "atoms_in_the_cell": {"N": 38, "O": 19, "Si": 31, "Sr": 14}, "structure": {"method": "A learned potential's quench, last relaxed in r²SCAN+rVV10 by our DFT code.", "cubic_cell_side_angstrom": 11.28, "positions_angstrom": {"N": [[6.66, 3.8, 7.99], [10.75, 2.6, 3.67], [2.49, 9.75, 8.91], [6.79, 6.13, 9.46], [2.78, 6.94, 3.99], [8.4, 10.67, 8.03], [8.88, 3.85, 1.97], [5.86, 5.57, 0.74], [11.05, 10.36, 9.26], [8.32, 6.63, 0.1], [5.15, 5.23, 3.41], [8.16, 0.05, 10.82], [5.95, 1.64, 6.24], [3.58, 4.06, 1.34], [9.83, 8.41, 7.31], [4.91, 4.03, 10.09], [8.89, 2.06, 8.63], [6.31, 1.14, 9.09], [9.39, 5.14, 4.47], [7.95, 2.28, 4.17], [2.22, 4.02, 9.2], [3.21, 1.07, 1.85], [7.99, 3.87, 10.63], [2.42, 5.42, 6.27], [2.7, 3.93, 3.98], [8.78, 0.89, 2.27], [5.19, 7.71, 2.81], [6.52, 8.86, 10.59], [4.27, 5.78, 8.17], [10.87, 7.94, 4.75], [8.97, 8.62, 9.91], [1.06, 9.36, 6.85], [4.28, 0.2, 4.36], [1.64, 6.94, 8.85], [8.38, 9.09, 1.44], [0.51, 5.32, 4.17], [7.6, 6.43, 2.69], [10.03, 6.67, 2.3]], "O": [[3.35, 6.05, 10.72], [1.56, 0.19, 11.08], [4.98, 6.65, 5.6], [4.15, 10.61, 0.01], [5.43, 10.13, 6.38], [10.79, 4.41, 11.25], [3.36, 7.97, 7.01], [11.11, 3.52, 6.19], [9.93, 2.09, 0.19], [4.94, 2.68, 3.33], [3.48, 1.76, 10.47], [10.18, 10.38, 5.34], [4.2, 2.5, 8.04], [1.18, 0.87, 7.67], [6.06, 0.79, 2.33], [9.47, 4.7, 8.46], [7.01, 11.02, 4.47], [10.57, 10.93, 0.72], [0.74, 8.9, 0.26]], "Si": [[7.38, 0.92, 3.36], [9.21, 2.47, 3.05], [2.16, 5.45, 4.57], [5.66, 5.01, 8.79], [7.53, 7.57, 10.07], [8.3, 3.65, 8.81], [9.29, 0.66, 0.66], [3.1, 0.55, 0.28], [8.04, 9.6, 11.06], [2.08, 8.37, 7.97], [5.57, 0.19, 5.48], [8.88, 5.32, 2.85], [2.75, 5.65, 9.14], [4.03, 4.01, 2.96], [9.57, 9.54, 8.57], [10.8, 9.02, 6.06], [3.58, 3.06, 9.47], [10.79, 3.98, 4.66], [3.73, 6.38, 6.67], [5.85, 2.16, 7.82], [8.57, 7.42, 1.62], [10.64, 6.53, 3.95], [1.16, 10.6, 8.16], [7.96, 0.68, 9.04], [0.37, 10.33, 10.88], [5.97, 6.26, 2.31], [7.23, 5.38, 10.99], [4.42, 6.73, 3.97], [9.42, 3.68, 0.34], [4.42, 1.15, 3.0], [4.34, 4.94, 0.19]], "Sr": [[10.87, 6.81, 10.7], [1.3, 3.17, 1.89], [2.37, 2.78, 6.28], [6.51, 3.93, 5.2], [7.69, 9.18, 6.05], [9.54, 1.29, 6.2], [3.08, 9.37, 5.05], [10.4, 9.78, 2.94], [0.05, 2.62, 9.18], [6.02, 2.08, 0.14], [11.05, 5.92, 7.09], [5.78, 9.71, 1.7], [5.04, 10.26, 8.85], [3.01, 8.43, 11.07]]}}, "density": {"method": "The volume that VASP's r²SCAN+rVV10 gave after the learned potential's quench.", "known_error": "It was 4% from the measured density (root mean square) in 45 oxide glasses and dense films.", "g_per_cm3": 3.39}, "thermal_conductivity": {"method": "Calculated by the harmonic theory of Allen and Feldman, in r²SCAN+rVV10 without spin, by our plane-wave PAW DFT code. That relaxed the cell's atoms again at its volume, to 0.003 eV/Å, and found its force constants by perturbation theory, at 500 eV and Γ. They were interpolated to 4×4×4 wavevectors, with the long-ranged forces of the Born charges. A mode's diffusivity sums its couplings to the others by the heat flux, and we gave that sum's delta function a Gaussian's standard deviation of 1.4 meV, which is four spacings of the lower half of the modes. The modes have Bose–Einstein statistics, and the structure is frozen at every temperature. Anharmonicity, the long free paths of sound waves, any electrons' heat and a film's interfaces are left out.", "known_error": "It usually reads low, and it failed its check on films. For about 55 bulk oxide glasses at room temperature, it gave a median 0.8 of the measured value, and 0.65 to 1.1 for eight in ten. About a quarter of those were measured as diffusivities, which we multiplied by our own heat capacities. For 19 oxide and nitride films the median was 0.8 too, but that range was 0.5 to 1.6, and it predicted the changes between one laboratory's films no better than assuming none. In–Zn and In–Ga–Zn oxides read 0.45 to 0.75, and no oxide of Hf or Zr could be checked. Other temperatures are nearly unchecked, and the cold values can be much lower still, as Si₃N₄'s was at 100 K.", "at_300_k_w_per_m_k": 0.734, "along_x_y_and_z_at_300_k_w_per_m_k": [0.649, 0.759, 0.792], "by_temperature_w_per_m_k": {"100 K": 0.345, "150 K": 0.488, "200 K": 0.594, "250 K": 0.673, "300 K": 0.734, "400 K": 0.816, "500 K": 0.867, "600 K": 0.899}}, "dielectric_response": {"method": "Perturbation theory in r²SCAN+rVV10 by our DFT code, on a shifted 2×2×2 mesh, with the ions' part from the harmonic modes at Γ. One soft mode can dominate that part in a cell.", "known_error": "These weren't themselves checked against measurements. In 356 oxide cells both constants were a median 2% above those of a method in VASP, whose static constant erred by about 25% against measured oxides. That one was 1.6 to 1.8 times too high for five of nine films with much La or Zr, and only 0.4 to 0.6 of the four highest measured constants, those of Nb₂O₅, SrTa₂O₆, LaLuO₃ and a bismuth borate.", "electronic_dielectric_constant": 3.43, "static_dielectric_constant": 9.98, "mean_born_charges_e": {"N": -2.32, "O": -2.01, "Si": 2.95, "Sr": 2.48}}, "run_times": ["r²SCAN+rVV10 relaxation, perturbation theory with a field and Allen–Feldman sums in our DFT code (102 atoms): 433 s on 16 vCPUs (AMD EPYC)."]}